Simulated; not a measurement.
{"title": "HCl breaking the Ge–Si back bond of (*Si)₂(*SiCl)GeCl, on Si₀.₅Ge₀.₅(100)-(2×1), with one Cl on each dimer atom, at site 2", "sort": "cleavage of a back bond", "process": "chemical etching, by neutral molecules or atoms in a vacuum, with no ions, light or solvent", "equation": "(*Si)₂(*SiCl)GeCl + HCl(g) → (*Si)(*SiCl)GeCl₂ + *SiH", "notation": "A star marks an atom that is bound to the rest of the solid, a dot a dangling bond, and (g) one molecule or atom in the gas.", "surface": "Si₀.₅Ge₀.₅(100)-(2×1), with one Cl on each dimer atom.", "molecules": ["HCl, hydrogen chloride"], "series": [{"series": "A molecule breaks one of a surface atom's bonds (the proton's relay: none; the surface: Si₀.₅Ge₀.₅(100)-(2×1), with one Cl on each dimer atom; the site: 2; the bond: to *Si (a back bond); the atom's end groups: Cl; the atom's bonds to the solid: 3)", "what_changes": "the etchant", "here": "HCl"}, {"series": "A molecule breaks one of a surface atom's bonds (the etchant: HCl; the proton's relay: none; the surface: Si₀.₅Ge₀.₅(100)-(2×1), with one Cl on each dimer atom; the site: 2; the atom's end groups: Cl; the atom's bonds to the solid: 3; the kind of bond: one to the solid)", "what_changes": "the bond", "here": "to *Si (a back bond)"}, {"series": "A molecule breaks one of a surface atom's bonds (the etchant: HCl; the proton's relay: none; the atom's end groups: Cl; the atom's bonds to the solid: 3; the kind of bond: one to the solid)", "what_changes": "the surface and its site, and where an atom has unlike bonds the one that breaks", "here": "Si₀.₅Ge₀.₅(100)-(2×1), with one Cl on each dimer atom; site 2; (*Si)₂(*SiCl)GeCl; bond to *Si (a back bond)"}, {"series": "A molecule breaks one of a surface atom's bonds (the etchant: HCl; the proton's relay: none; the surface: Si₀.₅Ge₀.₅(100)-(2×1), with one Cl on each dimer atom; the site: 2; the atom's end groups at first: Cl; the kind of bond: one to the solid; the earlier steps' gas: HCl)", "what_changes": "the number of earlier steps on that atom, and where an atom has unlike bonds the one that breaks", "here": "0, (*Si)₂(*SiCl)GeCl, bond to *Si (a back bond)"}, {"series": "A molecule breaks one of a surface atom's bonds (the etchant: HCl; the proton's relay: none; the surface: Si₀.₅Ge₀.₅(100)-(2×1), with one Cl on each dimer atom; the site: 2; the atom's end groups at first: Cl; the kind of bond: one to the solid; the earlier steps' gas: Cl₂)", "what_changes": "the number of earlier steps on that atom, and where an atom has unlike bonds the one that breaks", "here": "0, (*Si)₂(*SiCl)GeCl, bond to *Si (a back bond)"}, {"series": "A molecule breaks one of a surface atom's bonds (the etchant: HX; the proton's relay: none; the surface: Si₀.₅Ge₀.₅(100)-(2×1), with one X on each dimer atom; the site: atom 50, (*Si)₂(*SiX)GeX; the bond: to *Si (a back bond); the atom's end groups: X; the atom's bonds to the solid: 3)", "what_changes": "the halogen X", "here": "Cl"}], "method": {"slab": "The slab was cut from the bulk crystal, with 7 atomic layers and an H-capped back. The lowest 2 layers and their H are held. For this record DFT relaxed all but the 32 held atoms of the slab's 80 (Ge₂₈Si₂₈H₁₆Cl₈), in a periodic cell of 11.07 by 11.07 Å at 90° (1.22 nm²) that is 27.5 Å high. The cell's sides and the held atoms' places were set beforehand, with our DFT code, another plane-wave PAW code.", "dft": "Plane-wave PAW DFT in VASP 6.6.1, with a cutoff of 500 eV, a 2×2 mesh of k-points shifted from Γ by 0.5 and 0.5 of a step, Gaussian smearing of 0.01 eV and a dipole correction. Each gas is one molecule in a box, at the same cutoff. The PAW datasets are VASP's Cl_h, Ge_GW, Ge_d, H_GW and Si, whose projectors are applied in real space on slabs. Of an element's two, the one with the d shell as valence is for its atoms in the bonds that the search named, those that leave, those bound to N, O or F before the step, and a gas's. Structures were converged on r²SCAN+rVV10's own forces, to 0.03 eV/Å unless a doubt says otherwise, by our optimiser, in which a learned potential only chooses the next point. Each energy is then a single point from a fresh start, with its total moment held at a whole number. Where a closed shell on a slab had orbitals that polarise easily, or a narrow gap, a start with opposed moments was tried too, and a triplet if that won, if the gap was narrow or, in r²SCAN+rVV10, if one atom had filled and empty levels close together. A molecule with a small gap was tried at other total moments. Other methods began from r²SCAN+rVV10's moments, and on a slab kept an open shell's total. The lowest state is given, and that search can miss a lower one. The values in HSE06-D3(BJ), rev-vdW-DF2 and RPBE are such single points on r²SCAN+rVV10's structures, and not those methods' own minima or saddles. RPBE has no dispersion term, so can put a state that dispersion binds, as it does a large adsorbed molecule, far too high. Short launches in RPBE start each run, seed its spins, and print the charges of r²SCAN+rVV10's orbitals, which they then hold still. Their energies and forces, of which VASP can warn, aren't used. HSE06's exact exchange is on VASP's coarser grid (PRECFOCK = Fast), which by an estimate puts about 1% of such cases off by 0.02 to 0.05 eV, or over 10% of a small value.", "search": "Paths were searched with the potential PET-MAD (PET-MAD-S 1.6, learned from r²SCAN without spin), with D3(BJ) added. From 2 choices of reacting atoms it relaxed 96 poses with the bonds half made, tried to climb from 2 of them to saddles, and drove the bonds from 26 other starts, and found 2 paths, repeats included. 4 of the lowest paths were then tried in DFT. Each saddle has a negative curvature in DFT, and was followed down on both sides. A lower path, or another reaction altogether, may exist. Any barrier between the gas and the path's start wasn't searched for in DFT. Beside those counts, a second search from 22 new starts, with another learned potential, offered DFT two further paths. The lowest product was also sought by a second search, from new starts. ", "zero_point_terms": "They are harmonic, from the vibrations of 11 atoms at and around the reacting bonds, with all the others held. DFT's are from central differences of 0.03 Å, which soften the turning of an X–H, so that a free H₂'s or HF's reads up to about 200i cm⁻¹. "}, "known_errors": ["Where 17 saddles from the same search were set against experiments, mostly for small molecules on silicon and metals, r²SCAN+rVV10's energy from the gas was off by 0.38 eV on average (70% of their mean size), and too low in 16. Against seven measured activation energies of eliminations from silanes, halodisilanes and germanes in the gas, r²SCAN+rVV10 with zero-point terms was off by 0.18 eV on average (8%), and missed our mark on the changes between like reactions (0.28 eV off, or about 100% of their mean size). On those molecules ωB97M-V (7%) and CCSD(T) (5%) met our marks. The highest step of one atom's removal didn't predict the measured activation energies of eight whole etches of Si and SiO₂, and missed our mark. Three of those, all by halogens or their atoms, had a stage for which no path to a stable product was found, and the other five were off by 0.8 eV on average (about 80%). These checks, and any counts of repeated searches, are from calculations in our DFT code, another code. The quickest 26 of 28 steps that were searched afresh in both codes had the same sort of outcome, though in one a search found only a part of the path. Their r²SCAN+rVV10 barriers and other energies differed by a mean 0.018 eV (under 2%), and by at most 0.05 eV but for two reaction energies (0.13 and 0.28 eV), whose searches probably found different products. The other 2 weren't compared.", "In a random 44 steps with a whole barrier, a harder search from another seed moved that by a mean 0.04 eV (3%), and lowered no highest saddle by over 0.05 eV, but in two it found only a barrier 0.3 or 0.5 eV (5 or 48%) higher. Of eight with a partial or stray path, it lowered one by 1.05 eV (75% of those barriers' mean). Of 11 with no barrier, it gave a saddle in one. ", "Energies are electronic ones, extrapolated to no smearing, with no zero-point, thermal or entropy terms and no spin–orbit coupling. They hold for this slab and coverage, and the slab's size wasn't varied for this case."], "doubts": ["The alloy is one random arrangement, with each layer half Ge and every dimer Si–Ge, whereas Ge gathers at a real face."], "reacting_bonds": {"mechanism_searched": "The reacting Ge atom gains Cl, and the Si atom from which it parts gains H.", "site_and_mechanism": "directly", "bonds_to_form": ["Ge50–Cl81", "Si47–H82"], "bonds_to_break": ["Cl81–H82", "Ge50–Si47"]}, "outcome": "Two saddles were found on the path. On the way other bonds change, and later change back (in intermediate 1, Ge50–H82 and Si51–Cl81 formed). ", "values": [{"quantity": "barrier", "definition": "The energy of saddle 1 less that of the adsorbed complex. It's the path's largest rise from a minimum to a later saddle. The path itself starts 0.21 eV above the latter, and no barrier between those two was calculated.", "eV": {"r²SCAN+rVV10": 1.61, "HSE06-D3(BJ)": 1.69, "rev-vdW-DF2": 1.44, "RPBE": 2.13}, "agreement": "The slab's 3 methods with dispersion span 0.25 eV, or 16% of r²SCAN+rVV10's value.", "zero_point_term_to_add_eV": {"r²SCAN+rVV10": -0.07}}, {"quantity": "saddle's energy from the gas", "definition": "The energy of saddle 1 less that of the reactants apart. It's negative where the saddle lies below the gas's level.", "eV": {"r²SCAN+rVV10": 1.44, "HSE06-D3(BJ)": 1.52, "rev-vdW-DF2": 1.29, "RPBE": 2.2}, "agreement": "The slab's 3 methods with dispersion agree on the sign, and span 0.23 eV, or 16% of r²SCAN+rVV10's value. RPBE, without dispersion, has the same sign as r²SCAN+rVV10.", "zero_point_term_to_add_eV": {"r²SCAN+rVV10": -0.05}}, {"quantity": "reverse barrier", "definition": "The energy of saddle 1 less that of the path's end. It's the largest such rise on the way back from the path's end.", "eV": {"r²SCAN+rVV10": 1.05, "HSE06-D3(BJ)": 1.04, "rev-vdW-DF2": 0.9, "RPBE": 1.02}, "agreement": "The slab's 3 methods with dispersion span 0.15 eV, or 14% of r²SCAN+rVV10's value.", "zero_point_term_to_add_eV": {"r²SCAN+rVV10": -0.1}}, {"quantity": "largest rise", "definition": "Each method's own largest rise from one state to a later one, between the reactants and the products, among the states that it calculated. In r²SCAN+rVV10 it's from the adsorbed complex to saddle 1.", "eV": {"r²SCAN+rVV10": 1.61, "HSE06-D3(BJ)": 1.69, "rev-vdW-DF2": 1.44, "RPBE": 2.2}, "agreement": "The slab's 3 methods with dispersion span 0.25 eV, or 16% of r²SCAN+rVV10's value.", "zero_point_term_to_add_eV": {"r²SCAN+rVV10": -0.07}}, {"quantity": "adsorption energy", "definition": "The energy of the adsorbed complex less that of the reactants apart. It's negative where the gas binds, before it reacts. Only places near the reacting sites were searched.", "eV": {"r²SCAN+rVV10": -0.17, "HSE06-D3(BJ)": -0.17, "rev-vdW-DF2": -0.15, "RPBE": 0.07}, "agreement": "The slab's 3 methods with dispersion agree on the sign, and span 0.02 eV, or 12% of r²SCAN+rVV10's value. RPBE, without dispersion, has the opposite sign to r²SCAN+rVV10.", "zero_point_term_to_add_eV": {"r²SCAN+rVV10": 0.03}}, {"quantity": "reaction energy", "definition": "The energy of the path's end less that of the reactants apart. It's negative where the step releases energy. The product is the minimum in which this path ends, and may not be the lowest.", "eV": {"r²SCAN+rVV10": 0.39, "HSE06-D3(BJ)": 0.48, "rev-vdW-DF2": 0.39, "RPBE": 1.18}, "agreement": "The slab's 3 methods with dispersion agree on the sign, and span 0.09 eV, or 23% of r²SCAN+rVV10's value. RPBE, without dispersion, has the same sign as r²SCAN+rVV10.", "zero_point_term_to_add_eV": {"r²SCAN+rVV10": 0.06}}, {"quantity": "reaction energy to the lowest product found", "definition": "The same equation's energy, to the lowest product of a separate search over sites and conformers, which a learned potential proposed and DFT relaxed. No path to that product is given. This case's series take this value. Its route or site: directly. In it Si42 is bonded to H82, Si34, Si37 and Si49; Ge50 is bonded to Cl81, Cl74, Si53 and Si47; Cl81 is bonded to Ge50; H82 is bonded to Si42.", "eV": {"r²SCAN+rVV10": 0.27, "HSE06-D3(BJ)": 0.36, "rev-vdW-DF2": 0.24, "RPBE": 1.03}, "agreement": "The slab's 3 methods with dispersion agree on the sign, and span 0.12 eV, or 44% of r²SCAN+rVV10's value. RPBE, without dispersion, has the same sign as r²SCAN+rVV10."}], "rate_constants": {"about": "log₁₀ of rates in s⁻¹ over one saddle at one site, by harmonic transition-state theory. Each takes its method's energies, and r²SCAN+rVV10's quantum vibrations of the atoms that the zero-point terms cover, with those under 50 cm⁻¹ raised to that. The spread is that of the methods with dispersion. It isn't the whole error, since tunnelling, other paths, anharmonic motion and the other atoms' entropy are left out. None is given where a barrier is too low for the theory, or from a molecule that the method binds by under 3kT. They haven't been checked against measurements, and aren't rates of growth or etching.", "tables": [{"of": "From the gas over saddle 1. It's for a free site and an ideal gas at 1 Torr, and holds while adsorbed molecules mostly desorb again. None is given where they would mostly fill the site.", "rates": [{"celsius": 25, "log10_per_second": {"r²SCAN+rVV10": -20.8, "HSE06-D3(BJ)": -22.2, "rev-vdW-DF2": -18.2, "RPBE": -33.7}, "spread_in_decades": 4.0}, {"celsius": 250, "log10_per_second": {"r²SCAN+rVV10": -10.7, "HSE06-D3(BJ)": -11.5, "rev-vdW-DF2": -9.2, "RPBE": -18.0}, "spread_in_decades": 2.3}, {"celsius": 600, "log10_per_second": {"r²SCAN+rVV10": -5.1, "HSE06-D3(BJ)": -5.6, "rev-vdW-DF2": -4.3, "RPBE": -9.5}, "spread_in_decades": 1.3}]}, {"of": "From the adsorbed complex over saddle 1. The molecule can desorb instead, so this doesn't rank gases by how readily they react.", "rates": [{"celsius": 25, "log10_per_second": {"r²SCAN+rVV10": -14.6, "HSE06-D3(BJ)": -15.9, "rev-vdW-DF2": -11.7, "RPBE": null}, "spread_in_decades": 4.2}, {"celsius": 250, "log10_per_second": {"r²SCAN+rVV10": -3.6, "HSE06-D3(BJ)": -4.3, "rev-vdW-DF2": null, "RPBE": null}}]}, {"of": "Backwards from the path's end over saddle 1.", "rates": [{"celsius": 25, "log10_per_second": {"r²SCAN+rVV10": -3.2, "HSE06-D3(BJ)": -3.0, "rev-vdW-DF2": -0.6, "RPBE": -2.7}, "spread_in_decades": 2.6}, {"celsius": 250, "log10_per_second": {"r²SCAN+rVV10": 3.9, "HSE06-D3(BJ)": 4.0, "rev-vdW-DF2": 5.4, "RPBE": 4.2}, "spread_in_decades": 1.5}, {"celsius": 600, "log10_per_second": {"r²SCAN+rVV10": 7.7, "HSE06-D3(BJ)": 7.8, "rev-vdW-DF2": 8.6, "RPBE": 7.9}, "spread_in_decades": 0.9}]}]}, "states": {"about": "All of these are r²SCAN+rVV10's, unless a key names another method. An atom's number is its place in the cell, and a bonded neighbour is any atom within about 1.3 times the sum of the covalent radii, which at a saddle can be a mere contact. Energies count from the surface before the step, with any arriving gas far away. An imaginary wavenumber is from DFT's curvature along a direction that the optimiser's model gave, so its size is roughly a lower limit. Stiff vibrations are the harmonic ones above 1300 cm⁻¹, of the atoms around the reacting bonds alone. A slab's gap and edges are those of the whole thin slab at its k-points, surface states and underside included, so they aren't the material's own. Those points omit Γ, so they can overstate even the slab's gap, and serve only to compare states. Where a molecule has no bound empty level, its LUMO is a state of its box. The dipole is the whole cell's, and is positive where its positive end is on top. Bader's charges are left out where their basins were doubtful, and on a slab with covalent bonds between like atoms, where their signs can mislead. Hirshfeld's are on another scale, and are usually several times smaller. ", "in_order": [{"state": "the surface before the step", "is": "a minimum", "lengths_Å": {"Ge50–Si47": 2.4}, "bonded_neighbours_Å": {"Si47": "Si55 2.35, Ge38 2.39, Ge39 2.40, Ge50 2.40", "Ge50": "Cl74 2.16, Si47 2.40, Si42 2.41, Si53 2.46"}, "hirshfeld_charges_e": {"Si47": 0.0, "Ge50": 0.1}, "gap_eV": {"r²SCAN+rVV10": 1.48, "HSE06-D3(BJ)": 1.89}, "band_edges_from_the_vacuum_eV": {"r²SCAN+rVV10": {"highest_filled": -6.3, "lowest_empty": -4.82}, "HSE06-D3(BJ)": {"highest_filled": -6.59, "lowest_empty": -4.69}}, "dipole_e_Å": -0.9}, {"state": "the arriving gas", "is": "a molecule of HCl", "lengths_Å": {"Cl81–H82": 1.28}, "stiff_vibrations_per_cm": [2979], "bonded_neighbours_Å": {"Cl81": "H82 1.28", "H82": "Cl81 1.28"}, "hirshfeld_charges_e": {"Cl81": -0.11, "H82": 0.11}, "homo_lumo_gap_eV": {"r²SCAN+rVV10": 7.79, "HSE06-D3(BJ)": 8.3}}, {"state": "the adsorbed complex", "is": "a minimum off the path, the lowest that was found with the gas whole, which may lie at another site", "energy_eV": -0.17, "lengths_Å": {"Cl81–H82": 1.28, "H82–Cl74": 2.57, "H82–Cl73": 2.97}, "stiff_vibrations_per_cm": [2901], "bonded_neighbours_Å": {"Cl73": "Si49 2.05", "Cl74": "Ge50 2.18", "Cl81": "H82 1.28", "H82": "Cl81 1.28"}, "hirshfeld_charges_e": {"Cl73": -0.06, "Cl74": -0.12, "Cl81": -0.12, "H82": 0.06}, "gap_eV": {"r²SCAN+rVV10": 1.48, "HSE06-D3(BJ)": 1.89}, "dipole_e_Å": -1.09}, {"state": "the path's start", "is": "a minimum", "energy_eV": 0.04, "lengths_Å": {"Ge50–Cl81": 3.88, "Si47–H82": 3.35, "Cl81–H82": 1.31, "Ge50–Si47": 2.41}}, {"state": "saddle 1", "is": "a saddle", "energy_eV": 1.44, "lengths_Å": {"Ge50–Cl81": 3.04, "Si47–H82": 1.69, "Cl81–H82": 1.82, "Ge50–Si47": 2.73}, "angles_deg": {"H82–Cl81–Ge50": 37, "Si47–Ge50–Cl81": 72, "Cl81–H82–Si47": 151, "Ge50–Si47–H82": 44}, "imaginary_wavenumber_per_cm": 509, "bonded_neighbours_Å": {"Si47": "H82 1.69, Si55 2.34, Ge38 2.40, Ge39 2.42, Ge50 2.73", "Ge50": "H82 1.92, Cl74 2.15, Si42 2.43, Si53 2.44, Si47 2.73", "Cl81": "Si51 2.61", "H82": "Si47 1.69, Ge50 1.92"}, "hirshfeld_charges_e": {"Si47": 0.04, "Ge50": 0.17, "Cl81": -0.13, "H82": -0.03}, "gap_eV": {"r²SCAN+rVV10": 1.37, "HSE06-D3(BJ)": 1.79}, "dipole_e_Å": -0.94, "other_bonds_since_the_reactants": "Si51–Cl81 formed"}, {"state": "intermediate 1", "is": "a minimum", "energy_eV": 1.09, "lengths_Å": {"Ge50–Cl81": 3.13, "Si47–H82": 1.59, "Cl81–H82": 2.65, "Ge50–Si47": 3.2}, "other_bonds_since_the_reactants": "Ge50–H82 and Si51–Cl81 formed"}, {"state": "saddle 2", "is": "a saddle", "energy_eV": 1.19, "lengths_Å": {"Ge50–Cl81": 2.72, "Si47–H82": 1.57, "Cl81–H82": 2.6, "Ge50–Si47": 3.21}, "angles_deg": {"H82–Cl81–Ge50": 38, "Si47–Ge50–Cl81": 69, "Cl81–H82–Si47": 105, "Ge50–Si47–H82": 16}, "stiff_vibrations_per_cm": [1764], "bonded_neighbours_Å": {"Si47": "H82 1.57, Si55 2.33, Ge38 2.37, Ge39 2.38", "Ge50": "H82 1.76, Cl74 2.14, Cl81 2.72, Si42 2.40, Si53 2.48", "Cl81": "Ge50 2.72", "H82": "Si47 1.57, Ge50 1.76"}, "hirshfeld_charges_e": {"Si47": 0.08, "Ge50": 0.22, "Cl81": -0.2, "H82": -0.08}, "gap_eV": {"r²SCAN+rVV10": 1.14, "HSE06-D3(BJ)": 1.57}, "dipole_e_Å": -0.93}, {"state": "the path's end", "is": "a minimum", "energy_eV": 0.39, "lengths_Å": {"Ge50–Cl81": 2.17, "Si47–H82": 1.48, "Cl81–H82": 2.64, "Ge50–Si47": 3.57}, "stiff_vibrations_per_cm": [2192], "bonded_neighbours_Å": {"Si47": "H82 1.48, Si55 2.35, Ge39 2.37, Ge38 2.37", "Ge50": "Cl81 2.17, Cl74 2.18, Si53 2.46, Si42 2.49", "Cl81": "Ge50 2.17", "H82": "Si47 1.48"}, "hirshfeld_charges_e": {"Si47": 0.05, "Ge50": 0.2, "Cl81": -0.11, "H82": -0.1}, "gap_eV": {"r²SCAN+rVV10": 1.53, "HSE06-D3(BJ)": 1.95}, "dipole_e_Å": -0.94}]}, "structures": {"about": "Positions in Å of the reacting groups and the atoms that hold them, with the vacuum along +z. The minima and saddles are r²SCAN+rVV10's. The slab is periodic in its plane, so two bonded atoms may be printed a cell apart.", "the path's start": "Ge38 11.02 8.35 12.40; Ge39 8.34 11.06 12.70; Si42 6.97 6.85 13.83; Si47 9.78 9.65 14.03; Ge50 8.85 7.69 15.08; Si51 4.92 11.53 15.17; Si53 10.61 5.98 15.12; Si55 11.66 10.57 15.13; Cl74 8.28 7.90 17.20; Cl81 8.34 11.19 16.68; H82 8.22 9.92 16.98", "saddle 1": "Ge38 11.03 8.28 12.39; Ge39 8.32 11.10 12.63; Si42 6.98 6.82 13.87; Si47 9.81 9.68 13.91; Ge50 8.89 7.46 15.21; Si51 5.03 11.52 15.26; Si53 10.75 5.89 15.10; Si55 11.58 10.63 15.11; Cl74 8.68 7.69 17.34; Cl81 6.85 9.68 15.59; H82 8.50 9.31 14.92", "saddle 2": "Ge38 11.06 8.30 12.36; Ge39 8.29 11.10 12.64; Si42 6.92 6.78 13.87; Si47 9.92 9.80 13.79; Ge50 8.64 7.37 15.45; Si51 5.02 11.49 15.26; Si53 10.64 5.93 15.20; Si55 11.63 10.70 15.08; Cl74 8.40 7.40 17.58; Cl81 7.00 9.54 15.46; H82 9.45 8.84 14.94", "the path's end": "Ge38 11.06 8.34 12.33; Ge39 8.33 11.13 12.54; Si42 6.95 6.76 14.04; Si47 9.79 9.73 13.76; Ge50 8.62 7.10 15.86; Si51 5.01 11.47 15.11; Si53 10.68 5.91 15.23; Si55 11.52 10.61 15.08; Cl74 8.17 5.75 17.52; Cl81 8.58 8.96 16.96; H82 8.85 8.75 14.35"}, "run_times": ["search for the step's paths with the learned potential PET-MAD and D3(BJ) (82 atoms): 3,302 s on 16 vCPUs (AMD EPYC).", "starts for a second search with the learned potential PET-MAD and D3(BJ) (82 atoms): 221 s on 8 vCPUs (AMD EPYC).", "searches for saddles and their ends with a learned potential, and not DFT (82 atoms): 49 s on one shared H100.", "single points on a second search's paths with the learned potential PET-MAD and D3(BJ) (82 atoms): 39 s on 4 vCPUs (Intel Xeon).", "r²SCAN+rVV10 relaxation in VASP, with the learned potential PET-MAD choosing the steps, 9 runs (80 to 82 atoms): 334 to 926 s each on 32 vCPUs (AMD EPYC, Intel Xeon).", "r²SCAN+rVV10 single point in VASP, after a rough start in RPBE, 17 runs (80 to 82 atoms): 251 to 618 s each on 32 vCPUs (AMD EPYC, Intel Xeon).", "r²SCAN+rVV10 relaxation of a molecule in VASP, with the learned potential PET-MAD choosing the steps (2 atoms): 57 s on 8 vCPUs (AMD EPYC).", "r²SCAN+rVV10 single point of a molecule in VASP, after a rough start in RPBE (2 atoms): 91 s on 8 vCPUs (AMD EPYC).", "r²SCAN+rVV10 search for saddles and their ends in VASP, with the learned potential PET-MAD choosing the steps (82 atoms): 21,132 s on 32 vCPUs (AMD EPYC).", "search for the lowest product with the learned potential PET-MAD and D3(BJ) (82 atoms): 173 s on 16 vCPUs (AMD EPYC).", "first guesses at the step's saddles with the learned potential PET-MAD and D3(BJ) (82 atoms): 248 s on 16 vCPUs (AMD EPYC).", "relaxations with a learned potential, and not DFT (82 atoms): 29 s on one shared H100.", "checks of the proposed structures with the learned potential PET-MAD and D3(BJ) (82 atoms): 22 s on 8 vCPUs (Intel Xeon).", "rev-vdW-DF2 single point of a molecule in VASP, after a rough start in RPBE (2 atoms): 48 s on 8 vCPUs (AMD EPYC).", "RPBE single point of a molecule in VASP, after a rough start in RPBE (2 atoms): 26 s on 8 vCPUs (AMD EPYC).", "HSE06-D3(BJ) single point of a molecule in VASP, after a rough start in RPBE (2 atoms): 37 s on 8 vCPUs (AMD EPYC).", "rev-vdW-DF2 single point in VASP, after a rough start in RPBE, 8 runs (80 to 82 atoms): 349 to 1,725 s each on 16 vCPUs (AMD EPYC, Intel Xeon).", "RPBE single point in VASP, after a rough start in RPBE, 8 runs (80 to 82 atoms): 177 to 315 s each on 16 vCPUs (AMD EPYC, Intel Xeon).", "HSE06-D3(BJ) single point in VASP, after a rough start in RPBE, 8 runs (80 to 82 atoms): 723 to 1,949 s each on 32 vCPUs (AMD EPYC, Intel Xeon).", "r²SCAN+rVV10 force constants by finite differences in VASP, 9 runs (80 to 82 atoms): 4,193 to 8,102 s each on 32 vCPUs (AMD EPYC, Intel Xeon).", "r²SCAN+rVV10 force constants by finite differences in VASP (2 atoms): 359 s on 8 vCPUs (AMD EPYC).", "r²SCAN+rVV10 search for a saddle and its ends in VASP, with the learned potential PET-MAD choosing the steps, 2 runs (82 atoms): 2,588 to 3,979 s each on 32 vCPUs (Intel Xeon)."]}